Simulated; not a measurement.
{"formula": "Pt3AgAu2", "space_group": "P-3m1", "property": "electric field gradients and quadrupole couplings", "method": {"name": "r²SCAN", "program": "dft", "known_error": "These runs use's own PAW data, which differ from the ground state's."}, "notes": ["The gradients are for atoms at rest. Vzz is the tensor's principal value of largest size. A coupling is the size of eQVzz/h, for the isotope's tabulated quadrupole moment Q (Stone, IAEA, INDC(NDS)-0833, 2021). A site's number counts its element's sites in the structure's order.", "Spin–orbit coupling is left out, which can move the gradients at and beside Pt and Au. In our tests it moved some heavy elements' by next to nothing, and Bi's in Bi₂Se₃ by over half."], "caution": "Some of these results are doubtful; see the notes after them.", "structure": {"cell": {"a": 2.814, "c": 14.177}, "sites": [["Pt", "1a", 0, 0, 0], ["Pt", "2d", "1/3", "2/3", 0.3345], ["Ag", "1b", 0, 0, 0.5], ["Au", "2d", "1/3", "2/3", 0.8331]], "relaxed_in": "r²SCAN", "starting_structure": "a calculated one from the Open Quantum Materials Database"}, "values": {"sites": {"Pt1": {"Vzz_1e21_V_per_m2": -7.27, "asymmetry": 0.0}, "Pt2": {"Vzz_1e21_V_per_m2": -6.25, "asymmetry": 0.0}, "Ag": {"Vzz_1e21_V_per_m2": -5.21, "asymmetry": 0.0}, "Au": {"Vzz_1e21_V_per_m2": -2.84, "asymmetry": 0.0, "Vzz_axis": "along c", "isotope": "197Au", "quadrupole_coupling_size_MHz": 37.6, "highest_NQR_line_MHz": 18.8}}}, "ground_state": {"method": "r²SCAN", "program": "dft", "energy_above_hull_meV_per_atom": 27, "magnetic_order": "none"}, "notes_on_the_results": {"notes": ["By Löwdin's projections in the DFT code, Au's d orbitals hold 9.74 electrons, and dxy + dx²−y² − (dxz + dyz)/2 − dz² is +0.02, with z along the axis of Vzz. These counts move charge from anions to cations, so they compare only between sites with like neighbours, and to about 0.03 electron. A positive imbalance makes Vzz more positive, but uneven p orbitals, which aren't counted, often outweigh it.", "The gradient at Pt1 and Pt2 is what is left of large parts that cancel.", "The gradient at Au is less sure than the known error says. Those of linear gold(I) were 11 to 38% too small, and those of square-planar gold(III) up to 1.9 mm/s off, most of all where the measured one is near zero.", "At Pt1, Pt2 and Ag, a coarser mesh of k-points may change the gradient by up to a quarter, or by 0.04 × 10²¹ V/m² where it is small.", "We haven't compared a gradient at Pt1 and Pt2 with measurement, so the known error doesn't cover it."]}, "run_times": {"this_property": ["r²SCAN single point with electric field gradients (6 atoms, 4,500 k-points): 40 s on 4 vCPUs (Intel Xeon).", "r²SCAN single point with electric field gradients on a coarser k-mesh as a check (6 atoms, 2,304 k-points): 41 s on 4 vCPUs (Intel Xeon).", "r²SCAN single point (6 atoms, 972 k-points): 18 s on 4 vCPUs (AMD EPYC).", "Together these used 6.6 vCPU-minutes."]}}